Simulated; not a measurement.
{"property": "core-level binding energies and their shifts (XPS)", "surface": "bare Rh(111)", "species": "N (nitrogen atom), adsorbed whole. It is bonded to 3 Rh of the surface, in a hollow with an atom of the next layer beneath it.", "structure_from": "r²SCAN+rVV10 in our DFT code relaxed it, after a search with a learned potential. It's the lowest structure found in which the adsorbate stays whole, and its reactions, which may lead lower, weren't searched for. In that functional it lies at -5.35 eV from the clean slab and the free adsorbate.", "series": ["Core levels after adsorption of single atoms on bare Rh(111), changing the element", "Core levels after adsorption of NHx on bare Rh(111), changing the number of H", "Core levels after adsorption of N on the close-packed faces of bare metals, changing the metal"], "slab": "The slab was cut from the bulk crystal, with 4 atomic layers. The lowest 2 are held at the bulk's places. Here its cell has 64 Rh and N in all, on 0.99 nm², which makes 1.01 of the added species per nm².", "definition": "A binding energy is the energy that takes one electron out of that atom's core shell, with the other electrons relaxed and the nuclei held, as in the main line of an X-ray photoelectron spectrum (XPS). It counts from the Fermi level. For a shift from a gas, the clean face's work function is added. A shift is this line less the other, so that a positive one is a higher binding energy. Its initial-state part is the change in the depth of the shell's Kohn–Sham level without a hole, and its final-state part is the rest, which is negative where the hole is better screened. Satellites, multiplets and vibrations are left out.", "method": "Plane-wave PAW DFT in VASP 6.6.1, in r²SCAN, RPBE and PBEsol, all on that one structure, with a cutoff of 450 eV, real-space projectors, Gaussian smearing of 0.15 eV, a Γ-centred 3×3 mesh, and the Coulomb kernel cut off across the vacuum. The PAW files are Rh and N_GW. Each energy is the difference of two self-consistent total energies, with and without the hole (ΔSCF). The hole is spherical and has no spin, and the rest of the core is frozen. The runs have no spin. The electron goes to the Fermi level. Our own classical correction, for a charge and its mirror image with the calculated dipole, takes out the repulsion of the hole's periodic images. Charges are Bader's, from critic2, and count the hole's own. They're only a rough guide to a shift, since a hole makes its atom's basin swell, and the border between two atoms of one element moves easily. So a species' gain of Bader electrons overstates what the hole draws from the slab, most of all where its atom is bonded to the surface. A bond here is a distance within about 0.4 Å of the sum of two covalent radii.", "scale": "The calculation gives only differences, so each functional is made to match one measured line of each element, which no shift depends on: N 1s at 405.52 eV in NH3 gas (as given by Jana and Herbert, 2023); Rh 3d5/2 at 307.2 eV from the Fermi level in rhodium (as given by the X-Ray Data Booklet).", "known_errors": "Our lab check was on faces of metals, clean and with atoms or small molecules. r²SCAN missed 19 measured shifts of the substrate's own top atoms by 0.07 eV on average, or 20% of their mean size (RPBE by 0.06 eV and PBEsol by 0.06 eV), and by 0.1 at most, and had the right sign in 15 of the 15 of 0.2 eV or more. It missed 34 binding energies by 0.20 eV on average, or 0.05% (RPBE by 0.26 eV and PBEsol by 0.27 eV), and by 0.7 at most. In a change of those from one species or surface to another it missed by 0.29 eV, or 23% of the changes' mean size. That met our own marks. On the molecules by which we chose the PAW files, r²SCAN's shifts differed on average from those of all-electron PySCF, whose whole core relaxes, by 0.04 eV for N (1%; 8 molecules; 0.02 eV in the final-state part alone). No all-electron calculation has tested the frozen core of Rh. In tests on Al, Cu or Ru, a line moved by 0.02 eV on average and 0.07 at most with the holes twice as far apart, at the same coverage (6 holes, in PBEsol); by 0.01 eV on average and 0.02 at most with a finer k-mesh (6 holes, in PBEsol); by 0.04 eV on average and 0.14 at most with a cutoff of 600 eV and exact projectors (6 holes, in r²SCAN). At the top of a tall species the holes' distance moved one by 0.11 eV. No thicker slab of a metal was tested. No shift of a surface species from a free molecule was checked against measurements, and such a one also has the error of the face's vacuum level. The lines are for this coverage, and include the field of the species in the other cells. In three PBEsol tests outside metals, a quarter of the coverage moved a line by 0.14 to 0.37 eV, or 14 to 27% of the species' change to the vacuum level. A line also depends on its structure: bonds 0.02 Å shorter moved one molecule's Hf 4f by 0.22 eV.", "substrate": {"about": "Its own lines are of a hole in a supercell of 64 atoms of the bulk crystal, at the slab's calculated lattice. The scales' crystals have lattices of their own, so even a pure metal's line can differ a little from the one that sets its scale.", "binding_energy_eV": {"Rh 3d5/2": {"r²SCAN": 307.22, "RPBE": 307.22, "PBEsol": 307.22}}, "clean_face's_work_function_eV": {"r²SCAN": 5.14, "RPBE": 4.97, "PBEsol": 5.29}, "work_function_with_the_species_in_r²SCAN_eV": 5.23}, "lines": [{"line": "N 1s", "atom": "N1", "which_is": "N, bonded to 3 Rh of the surface", "atoms_like_it_with_itself": 1, "bond_lengths_ang": {"surface Rh": [1.88, 1.88, 1.88]}, "height_over_the_clean_face's_outermost_heavy_atom_ang": 1.0, "binding_energy_eV": {"r²SCAN": 397.35, "RPBE": 397.45, "PBEsol": 397.67}, "shifts": [{"from": "free NH3's N bonded to 3 H", "eV": {"r²SCAN": -3.03, "RPBE": -3.1, "PBEsol": -2.56}, "initial-state_part_in_r²SCAN_eV": 2.93, "final-state_part_in_r²SCAN_eV": -5.96}], "in_r²SCAN": {"bader_charge_without_and_with_the_hole_e": [-0.67, -0.79], "species'_gain_of_bader_electrons_with_the_hole": 1.12, "correction_for_the_hole's_images_already_included_eV": 0.0}}, {"line": "Rh 3d5/2", "atom": "Rh2", "which_is": "surface Rh bonded to 9 Rh, and to N of the species", "atoms_like_it_with_itself": 3, "bond_lengths_ang": {"Rh": "2.63 to 2.80", "species N": [1.88]}, "height_over_the_clean_face's_outermost_heavy_atom_ang": 0.1, "binding_energy_eV": {"r²SCAN": 307.3, "RPBE": 307.27, "PBEsol": 307.25}, "shifts": [{"from": "the substrate's own line", "eV": {"r²SCAN": 0.08, "RPBE": 0.05, "PBEsol": 0.03}, "initial-state_part_in_r²SCAN_eV": -0.08, "final-state_part_in_r²SCAN_eV": 0.16}], "in_r²SCAN": {"bader_charge_without_and_with_the_hole_e": [0.19, 0.05], "correction_for_the_hole's_images_already_included_eV": 0.0}}], "agreement_of_the_functionals": {"shifts_whose_sign_they_agree_on": 1, "shifts_whose_sign_they_disagree_on": 0, "other_shifts_within_0.1_eV_of_zero_in_one_or_more": 1, "their_mean_span": "0.29 eV, or 19% of the shifts' mean size"}, "clean_face's_top_atoms'_binding_energies_in_r²SCAN_eV": ["Rh bonded to 9 Rh, 0.0 Å deep: 306.79", "Rh bonded to 12 Rh, 2.2 Å deep: 307.41"], "structure": {"about": "In Å, with z along the outward normal. The atoms with lines are numbered, and the rest of the species and the slab's nearest atoms follow.", "cell_ang": [[10.714, 0.0, 0.0], [-5.357, 9.279, 0.0], [0.0, 0.0, 18.0]], "atoms": ["N1 0.00 0.00 0.00", "Rh2 0.00 1.61 -0.97", "Rh 1.40 -0.81 -0.96", "Rh -1.40 -0.80 -0.97", "Rh -1.34 3.88 -1.04", "Rh 1.34 3.87 -1.05", "Rh -1.33 2.31 -3.20", "Rh 1.34 2.31 -3.19", "Rh 2.73 1.58 -1.05", "Rh -2.74 1.58 -1.06", "Rh 0.00 0.00 -3.23", "Rh 0.00 -3.15 -1.05"]}, "run_times": ["the ground state of a slab in VASP, in PBEsol and then RPBE and then r²SCAN (65 atoms): 968 s on 16 vCPUs (AMD EPYC).", "a core hole of a slab in VASP, in PBEsol and then RPBE and then r²SCAN, 2 runs (65 atoms): 1,287 to 1,476 s each on 16 vCPUs (AMD EPYC, Intel Xeon)."]}